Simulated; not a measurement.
{"formula": "Pd6AgZn", "space_group": "P4/mmm", "property": "optical response and colour of a metal", "method": {"name": "r²SCAN", "program": "dft", "known_error": "In our tests on 21 metals, its reflectance near 633 nm missed the measured one by 4 percentage points in the median, but by 19 to 28 in copper, TiN and AuAl₂, and in an earlier test by 38 in VN."}, "notes": ["The spectrum is that of independent particles, without local fields or spin–orbit coupling. The free electrons' damping isn't calculated, but taken as 0.1 eV. The transitions between bands are smeared by 0.1 eV, and their lifetimes, which would smooth peaks and dips, are left out.", "A reflectance is a flat surface's at normal incidence, and the colour is that of its mirror reflection in daylight. They and ε are means over polarisations. The film is free-standing and has that mean ε, and the sunlight is AM1.5G. The sphere is far smaller than the wavelength, and a value for a range is a mean over photon energy.", "The lowest plasmon is taken as the first energy at which ε₁ rises through zero with an ε₂ under 2, or under 5 if that zero is sharp."], "values": {"unscreened_plasma_energy_of_free_electrons_eV": 6.11, "least_unscreened_plasma_energy_over_polarisations_eV": 6.05, "polarisation_of_plasmon_and_onset": "none, as they are those of the mean ε", "lowest_plasmon_eV": null, "interband_onset_eV": null, "reflectance_percent": {"450 nm": 62, "550 nm": 63, "633 nm": 65, "650 nm": 65}, "permittivity_at_633_nm": {"ε1": -10, "ε2": 17}, "interband_ε2": {"0.5 eV": 69, "0.75 eV": 39, "1 eV": 26, "1.25 eV": 22, "1.5 eV": 21, "2 eV": 17, "3 eV": 8.5, "5 eV": 5.1}, "plasmonic_quality_−ε1/ε2_at_633_nm": 0.58, "colour_CIELAB": {"L*": 83, "a*": 2, "b*": 1, "C*": 2}, "sunlight_absorbed_by_an_opaque_piece_percent": 29, "daylight_through_a_10_nm_film_percent": 26, "width_of_hyperbolic_range_eV": 0.0, "absorption_of_a_small_sphere_in_water_um2_per_um3": {"400 to 700 nm": 19, "700 to 1350 nm": 4.3}, "mean_interband_ε2_from_800_to_2500_nm": 33}, "structure": {"cell": {"a": 3.949, "c": 7.675}, "sites": [["Pd", "1a", 0, 0, 0], ["Pd", "1b", 0, 0, 0.5], ["Pd", "4i", 0, 0.5, 0.2589], ["Ag", "1c", 0.5, 0.5, 0], ["Zn", "1d", 0.5, 0.5, 0.5]], "relaxed_in": "r²SCAN", "starting_structure": "a calculated one from the Alexandria database"}, "ground_state": {"method": "r²SCAN", "program": "dft", "energy_above_hull_meV_per_atom": 20, "magnetic_order": "none"}, "notes_on_the_results": {"notes": ["The free electrons' plasma energy is 6.11 eV (6.1 across c and 6.2 along c). The mean ε₁ first rises through zero at 7.36 eV, but with an ε₂ of 2.3 that is too damped to count as a plasmon. With such a loss a zero counts only if its width is under a fifth of its energy, and this one's width is 4.48 eV. The mean ε has no plasmon up to 24 eV.", "The mean ε₂ of the transitions between bands is already over 1 at 0.3 eV, the lowest energy that is looked at, so no onset is given.", "The absorption of a small sphere of it in water has no strong, clear peak between 0.5 and 5 eV, but rises to 100 μm² per μm³ by 5 eV. The sphere's plasmon needs ε₁ near −3.5 and a small ε₂."]}, "run_times": {"this_property": ["r²SCAN single point with independent-particle optics (8 atoms, 486 k-points, 139 bands, k·p interpolation between the k-points): 2.2 min on 4 vCPUs (Intel Xeon)."]}}